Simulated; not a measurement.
{"formula": "CsGd2CuS4", "space_group": "Cmcm", "property": "band gap", "method": {"name": "HSE06, without phonons or spin–orbit coupling", "program": "dft", "known_error": "In our tests on 80 compounds of Cu or Ag, HSE06 missed the measured gap by 0.35 eV on average, and was usually too narrow."}, "notes": ["HSE06 with spin–orbit coupling isn't set up here for magnets.", "Coordinates of k are in the reciprocal axes of the conventional cell.", "The remaining notes are on the crystal's structure and ground state.", "r²SCAN+rVV10 can choose the wrong magnetic order, or give one to a crystal that really has none."], "values": {"band_gap_eV": 1.93, "gap_type": "indirect", "valence_top_at": "zone-boundary point k = (0, 1, 0.5)", "conduction_bottom_at": "zone-boundary point k = (0, 1, 0)", "least_direct_gap_eV": 1.97, "least_direct_gap_at": "zone-boundary point k = (0, 1, 0)", "band_gap_with_spin_orbit_eV": null}, "structure": {"cell": {"a": 4.013, "b": 14.076, "c": 13.833}, "sites": [["Cs", "4c", 0, 0.1043, 0.25], ["Gd", "8f", 0, 0.3658, 0.0603], ["Cu", "4c", 0, 0.8308, 0.25], ["S", "4a", 0, 0, 0], ["S", "4c", 0, 0.4163, 0.25], ["S", "8f", 0, 0.2572, 0.6077]], "relaxed_in": "r²SCAN+rVV10", "starting_structure": "a calculated one, made by putting other elements into a structure from the Materials Project or the Crystallography Open Database and relaxing it with the learned potential PET-OMat"}, "ground_state": {"method": "r²SCAN+rVV10", "program": "dft", "energy_above_hull_meV_per_atom": 0, "band_gap_eV": 1.2, "magnetic_order": "antiferromagnetic"}, "notes_on_the_results": {"notes": ["At their nearest, the two edges' k-points lie 0.23 Å⁻¹ apart."]}, "run_times": {"this_property": ["HSE06 single point with band energies (16 atoms, 24 k-points, bands at 3 k-points, spin-polarised): 81 s on 16 vCPUs (Intel Xeon)."]}}